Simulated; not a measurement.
{"formula": "KAc2PaSe6", "space_group": "R3", "property": "orbital make-up of the electronic states", "method": {"name": "r²SCAN+rVV10, with Löwdin's projections of the states", "program": "our DFT code", "known_error": "In our tests on 61 crystals, our DFT code and VASP agreed within 0.05 eV on a centre and 1 point on a share nine times in ten, but another choice of orbitals often changes a share by 10 to 60% of itself, and typically moves a centre by 0.1 eV, or by 0.3 for an early metal's d and 0.7 for a metal's p."}, "notes": ["Our DFT code projects the states on free atoms' orbitals, made orthogonal by Löwdin's method, and our own script averages over energy, so counts and shares are approximate.", "A shell's centre is the mean energy of the middle 80% of its filled states, over all its element's atoms, and its marks are the means around their 10% and 90% points. Its count includes its share of the bonds, so a formally empty shell has one too.", "Energies are from the valence-band top, and states are counted down to −12 eV, or −17 for K 3p, Ac 6d, Pa 6d and Se 4p. A shell may have gaps between its marks, so its centre is a mean and needn't be a level. Weight in a distant band can pull a mark far out, and the centre too.", "In reality the 5f states of Pa are much changed by spin–orbit coupling and by correlation, which are left out, so their figures are only a rough guide.", "The shares of the highest filled and the lowest empty state are means over any states that are degenerate with them. Those within 0.3 eV can differ, since a flatter band nearby can outweigh that state.", "The rest of the states lies in shells that aren't named, such as most elements' outer s, or in no orbital, as between the atoms. Most metals' empty p shells aren't projected on, so their neighbours' counts and shares take in part of that weight.", "The d shells of Ac and Pa are wide enough to take in part of the neighbours' states, so their weight in the filled states can be too high.", "The f shell of Ac is empty in the free atom, so its count is mixed in from other states, and its weight in the filled states depends much on the projection.", "These states are calculated without spin–orbit coupling, which would split Se 4p.", "The remaining notes are on the crystal's structure and ground state.", "Few compounds of Pa have been made, so a missing competing phase is likelier than usual.", "The gap in r²SCAN+rVV10 is typically 20 to 30% too narrow, by our tests.", "With spin–orbit coupling a gap in r²SCAN+rVV10 is usually too narrow, so it needn't be nearer the real one than the gap without."], "structure": {"cell": {"a": 7.724, "c": 19.925}, "sites": [["K", "3a", 0, 0, 0], ["Ac", "3a", 0, 0, 0.21], ["Ac", "3a", 0, 0, 0.7264], ["Pa", "3a", 0, 0, 0.5209], ["Se", "9b", 0.0477, 0.343, 0.1136], ["Se", "9b", 0.0674, 0.6851, 0.277]], "relaxed_in": "r²SCAN+rVV10", "starting_structure": "a calculated one from the Alexandria database"}, "values": {"filled_shells": {"K 3p": {"electrons_per_atom": 6.0, "centre_eV": -12.65, "lower_mark_eV": -12.7, "upper_mark_eV": -12.3}, "Ac 6d": {"electrons_per_atom": 1.7, "centre_eV": null, "lower_mark_eV": null, "upper_mark_eV": -0.7}, "Ac 5f": {"electrons_per_atom": 0.4, "centre_eV": -2.0, "lower_mark_eV": -10.8, "upper_mark_eV": -0.2}, "Pa 6d": {"electrons_per_atom": 2.7, "centre_eV": null, "lower_mark_eV": null, "upper_mark_eV": -1.2}, "Pa 5f": {"electrons_per_atom": 1.7, "centre_eV": -0.71, "lower_mark_eV": -2.1, "upper_mark_eV": -0.2}, "Se 4p": {"electrons_per_atom": 4.5, "centre_eV": -1.24, "lower_mark_eV": -2.4, "upper_mark_eV": -0.2}}, "shares_within_0.3_eV_of_the_valence_band_top_percent": {"Se 4p": 86, "Pa 5f": 5, "Ac 5f": 3, "Ac 6d": 3, "the rest": 2}, "shares_within_0.3_eV_of_the_conduction_band_bottom_percent": {"Pa 5f": 92, "Se 4p": 4, "Ac 6d": 3, "the rest": 1}, "shares_of_the_highest_filled_state_percent": {"Se 4p": 89, "Ac 5f": 4, "Pa 5f": 4, "Ac 6d": 1, "the rest": 3}, "shares_of_the_lowest_empty_state_percent": {"Pa 5f": 95, "Ac 6d": 3, "Se 4p": 1, "the rest": 1}}, "ground_state": {"method": "r²SCAN+rVV10", "program": "our DFT code", "energy_above_hull_meV_per_atom": 96, "magnetic_order": "none"}, "notes_on_the_results": {"notes": ["Part of Ac 6d lies far down, among the s bands, which pull its lower mark down to −11.2 eV, and can pull its centre too, which comes out at −2.77 eV, so neither is given as a value.", "Part of Pa 6d lies far down, among the s bands, which pull its lower mark down to −11.3 eV, and can pull its centre too, which comes out at −3.26 eV, so neither is given as a value.", "The highest energy at which K 3p holds most of the states is −12.61 eV, and the next band begins 0.70 eV above that."]}, "run_times": {"this_property": ["Our DFT code, r²SCAN+rVV10 single point with density of states (10 atoms, 4×4×4 k-mesh, 9×9×9 k-mesh for the density of states): 1.7 min on 16 vCPUs (Intel Xeon)."]}}